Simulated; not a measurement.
{"material": "amorphous SiO₂/largely crystalline HfO₂ with an oxide layer of 50% Nb and 50% Tl", "family": "dipole layers between amorphous silica and largely crystalline hafnia", "design": {"dopant": "Nb", "codopant": "Tl", "share": 50}, "added_cations_1e14_per_cm2": {"Nb": 3.63, "Tl": 3.63}, "method": "Learned potentials made this structure. NEP89 quenched the two films, and PET-MAD relaxed them, and then, with every mass set to 25 u, melted the middle of the stack at 5000 K, held it at 3200 K for 4.5 ps, cooled it to 1400 K in 9 ps and then to 100 K, and relaxed it. r²SCAN at 500 eV (PAW, Γ point, dipole correction) then relaxed it for up to 12 steps, towards 0.12 eV/Å. Atoms tagged 0 stayed where the potentials put them, and those tagged 2 moved as one body. The undoped stacks' and crystalline oxides' values were calculated beforehand in the DFT code, with the same PAW files. A threshold shift is the vacuum step of a blank, which is the same stack with a layer of HfO₂, less this stack's.", "check_against_measurements": "This method missed its check: for six elements, differences between mean shifts were 0.32 V off, where 0.25 was allowed and predicting no change gives 0.44. That supports a large change's direction, and not its size. The other quantities are unchecked. No measured shift was compared for Nb. No measured shift was compared for Tl.", "limits": "There is no silicon channel, gate metal or fixed charge, and the layer was put at the interface by hand. The potentials have no explicit long-range electrostatics. PET-MAD's energies favour large dipoles more than r²SCAN's do, so it probably exaggerates differences between layers. The slab's free faces can set its gap. The melt's height is fixed by an assumed volume for each oxide, which the added thickness mostly repeats.", "note": "This is one small glass. Its step scatters from glass to glass by 0.6 to 1.2 V, depending on the layer, so only the mean of many is a prediction. A state's shares are as the DFT code divides it among the atoms, and another division would give other shares.", "zero_of_the_shifts": "The blank only adds HfO₂ to HfO₂, which should shift nothing, yet its vacuum step lies 0.26 ± 0.05 V from that of the stack with no layer, for an unknown cause. So the zero of these shifts is unsure by about that much, and those from the blank were mostly more negative than the measured ones.", "threshold_shift_of_all_cells_V": {"mean": -0.577, "standard_error": 0.077, "cells": 125, "mean_from_the_stack_with_no_layer": -0.313}, "r2SCAN": {"vacuum_step_hafnia_less_silica_eV": -1.733, "slab_gap_eV": 2.884, "highest_filled_state_shares": {"Si": 0.04, "O": 0.77, "Hf": 0.0, "Tl": 0.18, "Nb": 0.01}, "lowest_empty_state_shares": {"Si": 0.0, "O": 0.33, "Hf": 0.06, "Tl": 0.01, "Nb": 0.6}, "threshold_shift_V": -0.062, "largest_force_left_eV_per_angstrom": 0.102, "dopants": {"Nb": {"effective_coordination_number": 4.29, "oxygen_bond_angstrom": 1.898, "share_of_its_oxygens_on_Si": 0.0, "share_of_its_oxygens_on_Hf": 0.76}, "Tl": {"effective_coordination_number": 3.09, "oxygen_bond_angstrom": 2.631, "share_of_its_oxygens_on_Si": 0.15, "share_of_its_oxygens_on_Hf": 0.62}}, "Si_O_Si_bridges": 47, "oxygens_on_one_Si": 2, "O_O_bonds": 0}, "structure_from_the_learned_potentials": {"cell_angstrom": [10.5, 10.5, 30.0], "elements": "Si O O Si O O Si O O O O O O O O O O O Si Si O Si O O O O Si Si O O Si O O Si Si O Si O Si Si O O O O Si Si O O O O O O O Si Si O O O Si Si Si O O Si O O O Si O O O Si O O O O Hf O O O O Hf O O O O Hf O O O O O O Hf O Hf O O Hf O O O O Hf Hf Hf Hf Hf O Hf Hf Hf Hf O Hf Hf Hf O Hf O O O O Hf O Hf O O O O O O O O O O Hf O O Hf O Hf O O O O O O Tl O Nb Nb Nb O O O Nb O O O O Tl Tl Tl", "tags": "00100110100011011001000010011011101100100111100001101101110010010111010111121121111211222212122221221222112121112122112211122111221212221122211211111111111111111111", "positions_angstrom": [[9.808, 4.388, 6.293], [6.827, 3.411, 8.087], [9.748, 6.681, 12.324], [0.954, 9.727, 6.74], [6.502, 7.398, 5.744], [4.972, 6.832, 10.158], [3.028, 4.521, 9.471], [2.878, 5.903, 8.649], [8.542, 7.606, 10.083], [0.759, 0.532, 5.754], [5.803, 4.938, 6.296], [9.678, 7.114, 7.748], [5.626, 5.508, 12.609], [4.381, 1.11, 11.842], [9.866, 4.404, 7.908], [3.026, 8.337, 9.502], [9.718, 1.289, 12.231], [4.779, 7.23, 7.581], [6.358, 0.833, 6.728], [8.706, 0.249, 11.463], [8.28, 4.0, 5.898], [10.03, 7.358, 6.185], [0.396, 3.266, 5.8], [7.738, 0.859, 7.627], [6.149, 4.588, 10.346], [0.888, 8.255, 6.059], [6.811, 3.658, 6.49], [9.666, 7.928, 11.235], [2.37, 9.942, 11.476], [4.859, 0.7, 7.444], [10.498, 4.048, 9.33], [2.718, 7.376, 12.051], [6.172, 2.872, 12.638], [3.263, 0.778, 7.879], [5.817, 3.407, 9.317], [3.557, 4.799, 11.008], [3.914, 7.117, 8.924], [10.159, 9.804, 7.762], [5.92, 1.621, 11.635], [6.037, 6.415, 6.939], [4.265, 3.652, 8.906], [0.107, 3.911, 12.436], [8.13, 4.619, 12.121], [1.606, 3.831, 9.31], [5.041, 5.526, 11.093], [0.844, 1.93, 6.605], [7.196, 6.24, 8.098], [6.655, 10.052, 5.747], [10.175, 5.834, 5.618], [1.778, 1.953, 11.606], [10.029, 5.275, 10.276], [2.39, 1.992, 7.168], [0.609, 8.231, 10.603], [2.931, 0.888, 11.084], [7.415, 8.677, 6.141], [9.079, 9.256, 11.993], [10.057, 2.747, 10.197], [3.165, 0.997, 9.481], [9.21, 0.554, 8.274], [8.287, 7.394, 8.516], [0.22, 2.446, 11.664], [6.299, 2.237, 5.884], [8.869, 8.301, 5.497], [2.218, 8.383, 10.962], [10.222, 1.77, 7.805], [7.146, 4.444, 14.514], [7.14, 0.549, 11.894], [6.777, 4.36, 12.965], [7.6, 8.695, 7.784], [8.942, 0.325, 9.857], [2.43, 9.941, 7.408], [9.628, 5.118, 11.848], [8.166, 5.609, 18.971], [7.943, 0.313, 18.911], [6.4, 8.034, 20.563], [6.251, 9.064, 24.492], [6.43, 4.336, 19.185], [2.865, 0.289, 20.821], [2.752, 9.067, 24.494], [1.198, 0.236, 18.995], [9.757, 0.3, 20.752], [9.781, 9.621, 19.025], [0.846, 1.787, 15.42], [4.497, 6.662, 22.489], [2.909, 3.436, 17.127], [4.053, 6.209, 18.55], [4.495, 2.664, 24.066], [9.749, 6.625, 24.45], [0.999, 9.386, 22.68], [2.749, 3.812, 24.503], [8.178, 8.319, 18.742], [6.246, 1.371, 24.436], [8.454, 1.832, 15.706], [2.749, 0.001, 22.96], [0.991, 1.416, 22.48], [6.251, 0.002, 22.963], [4.495, 1.411, 22.48], [0.418, 2.569, 18.431], [9.75, 0.006, 22.966], [9.751, 9.069, 24.498], [9.818, 5.53, 20.846], [4.5, 9.384, 22.674], [7.999, 1.415, 22.484], [4.501, 7.918, 24.07], [0.919, 1.715, 20.342], [7.966, 1.692, 20.38], [0.996, 2.664, 24.07], [2.826, 4.413, 18.896], [6.244, 3.812, 24.493], [0.956, 6.825, 20.372], [8.175, 6.984, 20.409], [9.725, 4.21, 18.988], [8.002, 7.918, 24.071], [4.467, 8.745, 19.283], [6.247, 5.252, 22.969], [2.748, 5.253, 22.976], [4.474, 7.047, 20.477], [2.847, 5.568, 20.782], [1.0, 7.92, 24.075], [9.747, 1.373, 24.441], [6.08, 5.581, 20.754], [7.908, 3.016, 18.75], [3.628, 0.857, 15.752], [9.749, 5.255, 22.977], [8.002, 6.664, 22.488], [6.448, 9.439, 19.113], [2.583, 2.872, 20.258], [6.116, 0.287, 20.736], [8.0, 4.138, 22.683], [8.003, 9.387, 22.678], [0.99, 8.285, 18.848], [2.749, 6.625, 24.446], [4.647, 3.389, 18.98], [2.745, 1.37, 24.431], [0.998, 4.139, 22.688], [6.252, 6.622, 24.441], [7.481, 3.57, 16.239], [4.244, 0.774, 18.594], [4.494, 4.135, 22.678], [7.997, 2.666, 24.07], [9.746, 3.815, 24.502], [4.5, 1.783, 20.392], [9.714, 2.87, 20.603], [0.995, 6.666, 22.492], [2.622, 8.096, 20.684], [6.048, 2.005, 10.072], [4.139, 7.034, 15.548], [0.988, 5.361, 18.85], [2.573, 5.753, 13.75], [6.294, 2.807, 20.714], [2.571, 9.433, 19.232], [4.314, 7.678, 17.156], [4.127, 1.97, 17.022], [9.825, 8.09, 20.64], [6.378, 4.901, 17.261], [9.952, 0.011, 17.182], [10.124, 1.835, 16.663], [5.967, 8.621, 17.204], [2.935, 8.94, 17.306], [5.893, 2.265, 16.491], [9.39, 3.95, 16.898], [1.793, 10.036, 14.716], [6.802, 0.128, 15.098], [7.915, 6.945, 16.438]]}, "structure_after_r2SCAN": {"cell_angstrom": [10.5, 10.5, 30.0], "elements": "Si O O Si O O Si O O O O O O O O O O O Si Si O Si O O O O Si Si O O Si O O Si Si O Si O Si Si O O O O Si Si O O O O O O O Si Si O O O Si Si Si O O Si O O O Si O O O Si O O O O Hf O O O O Hf O O O O Hf O O O O O O Hf O Hf O O Hf O O O O Hf Hf Hf Hf Hf O Hf Hf Hf Hf O Hf Hf Hf O Hf O O O O Hf O Hf O O O O O O O O O O Hf O O Hf O Hf O O O O O O Tl O Nb Nb Nb O O O Nb O O O O Tl Tl Tl", "tags": "00100110100011011001000010011011101100100111100001101101110010010111010111121121111211222212122221221222112121112122112211122111221212221122211211111111111111111111", "positions_angstrom": [[9.808, 4.388, 6.293], [6.827, 3.411, 8.087], [9.74, 6.666, 12.324], [0.954, 9.727, 6.74], [6.502, 7.398, 5.744], [4.969, 6.823, 10.156], [3.019, 4.517, 9.465], [2.878, 5.903, 8.649], [8.53, 7.593, 10.086], [0.759, 0.532, 5.754], [5.803, 4.938, 6.296], [9.678, 7.114, 7.748], [5.589, 5.51, 12.605], [4.372, 1.086, 11.839], [9.866, 4.404, 7.908], [3.02, 8.334, 9.498], [9.717, 1.271, 12.222], [4.779, 7.23, 7.581], [6.358, 0.833, 6.728], [8.697, 0.235, 11.459], [8.28, 4.0, 5.898], [10.03, 7.358, 6.185], [0.396, 3.266, 5.8], [7.738, 0.859, 7.627], [6.155, 4.579, 10.356], [0.888, 8.255, 6.059], [6.811, 3.658, 6.49], [9.652, 7.914, 11.236], [2.347, 9.931, 11.469], [4.859, 0.7, 7.444], [10.47, 4.043, 9.339], [2.701, 7.353, 12.018], [6.13, 2.858, 12.631], [3.263, 0.778, 7.879], [5.817, 3.406, 9.317], [3.552, 4.788, 11.001], [3.914, 7.117, 8.924], [10.159, 9.804, 7.762], [5.909, 1.605, 11.621], [6.037, 6.415, 6.939], [4.265, 3.652, 8.906], [0.091, 3.896, 12.428], [8.104, 4.616, 12.266], [1.582, 3.856, 9.331], [5.033, 5.516, 11.085], [0.844, 1.93, 6.605], [7.196, 6.24, 8.098], [6.655, 10.052, 5.747], [10.175, 5.834, 5.618], [1.774, 1.949, 11.594], [9.924, 5.233, 10.292], [2.39, 1.992, 7.168], [0.592, 8.214, 10.595], [2.918, 0.871, 11.082], [7.415, 8.677, 6.141], [9.066, 9.242, 11.99], [10.048, 2.724, 10.189], [3.162, 0.989, 9.482], [9.21, 0.554, 8.274], [8.287, 7.394, 8.516], [0.212, 2.431, 11.655], [6.299, 2.237, 5.884], [8.869, 8.301, 5.497], [2.199, 8.38, 10.947], [10.222, 1.77, 7.805], [6.896, 4.42, 14.591], [7.134, 0.546, 11.88], [6.698, 4.345, 13.013], [7.6, 8.695, 7.784], [8.937, 0.31, 9.854], [2.43, 9.941, 7.408], [9.583, 5.096, 11.878], [7.665, 5.623, 19.067], [7.477, 0.341, 18.999], [5.924, 8.079, 20.66], [5.754, 9.13, 24.579], [5.918, 4.377, 19.264], [2.386, 0.335, 20.916], [2.256, 9.133, 24.581], [0.692, 0.252, 19.129], [9.255, 0.353, 20.853], [9.298, 9.645, 19.131], [0.249, 1.797, 15.465], [4.001, 6.727, 22.577], [2.346, 3.492, 17.227], [3.597, 6.241, 18.644], [3.999, 2.729, 24.153], [9.252, 6.691, 24.538], [0.503, 9.452, 22.768], [2.253, 3.878, 24.59], [7.698, 8.333, 18.828], [5.75, 1.436, 24.524], [7.869, 1.761, 15.893], [2.253, 0.067, 23.048], [0.495, 1.482, 22.568], [5.755, 0.068, 23.051], [3.999, 1.477, 22.567], [-0.128, 2.545, 18.525], [9.254, 0.071, 23.054], [9.254, 9.135, 24.586], [9.327, 5.587, 20.935], [4.004, 9.45, 22.762], [7.503, 1.48, 22.572], [4.004, 7.983, 24.158], [0.405, 1.76, 20.433], [7.455, 1.738, 20.458], [0.5, 2.729, 24.158], [2.343, 4.462, 18.99], [5.748, 3.878, 24.581], [0.471, 6.862, 20.454], [7.691, 7.015, 20.495], [9.226, 4.23, 19.046], [7.506, 7.984, 24.158], [3.996, 8.791, 19.376], [5.751, 5.318, 23.057], [2.252, 5.319, 23.063], [3.998, 7.101, 20.568], [2.35, 5.629, 20.87], [0.503, 7.986, 24.163], [9.251, 1.439, 24.528], [5.58, 5.626, 20.843], [7.373, 3.036, 18.818], [3.026, 0.916, 15.835], [9.253, 5.321, 23.064], [7.506, 6.73, 22.576], [5.98, 9.461, 19.193], [2.072, 2.92, 20.344], [5.616, 0.341, 20.794], [7.504, 4.204, 22.771], [7.507, 9.452, 22.765], [0.513, 8.298, 18.927], [2.253, 6.69, 24.534], [4.142, 3.403, 19.039], [2.249, 1.436, 24.519], [0.502, 4.205, 22.776], [5.756, 6.688, 24.528], [6.973, 3.548, 16.341], [3.654, 0.818, 18.67], [3.998, 4.201, 22.766], [7.501, 2.732, 24.158], [9.25, 3.88, 24.59], [3.988, 1.82, 20.469], [9.194, 2.929, 20.688], [0.499, 6.732, 22.58], [2.138, 8.154, 20.781], [6.034, 2.0, 10.065], [3.706, 7.103, 15.632], [0.49, 5.369, 18.945], [2.526, 5.712, 13.649], [5.784, 2.861, 20.802], [2.088, 9.47, 19.324], [3.847, 7.727, 17.246], [3.553, 2.023, 17.099], [9.341, 8.137, 20.733], [5.885, 4.919, 17.328], [9.518, -0.034, 17.265], [9.579, 1.802, 16.758], [5.482, 8.702, 17.278], [2.453, 8.976, 17.398], [5.301, 2.31, 16.518], [8.88, 3.944, 16.983], [1.193, 10.004, 14.934], [6.038, 0.202, 15.072], [7.498, 6.938, 16.537]]}, "run_times": ["melt and quench of 2 cells with the learned potential PET-MAD, 64 runs (164 atoms): 2,164 to 11,485 s each on 4 vCPUs (AMD EPYC, Intel Xeon).", "r²SCAN relaxation, 126 runs (164 atoms): 118 to 1,470 s each on 16 vCPUs (AMD EPYC, Intel Xeon).", "HSE06 single point, 4 runs (164 atoms): 446 to 1,003 s each on 16 vCPUs (AMD EPYC, Intel Xeon)."]}